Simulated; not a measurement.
{"formula": "Ba2Bi2O7", "space_group": "Imma", "property": "point defect", "of": {"defect": "Ba on Bi's site", "site": ["Bi", "4d", 0.25, 0.25, 0.75]}, "method": {"name": "r²SCAN supercell at one k-point, searched from several starting structures in PBEsol, relaxed in VASP, given its energies by single points in our DFT code, corrected for its size, and set against HSE06's band edges", "program": "VASP 6.6.1 for the supercells' structures, with our DFT code for their energies, our DFT code for the band edges and the permittivity, and pydefect 0.10.1 for the correction", "known_error": "This sort of defect wasn't checked systematically, but donors' levels deeper than 0.1 eV were 0.4 eV from measured ones on average, and anion vacancies' 0.6 eV; formation energies were 0.5 eV off for Schottky and Frenkel pairs, nearly all in halides, and a like calculation of neutral oxygen vacancies was 0.8 eV off. All those tests but the oxygen vacancies' had VASP's energies for the supercells, and not our DFT code's. The cells weren't relaxed again in our DFT code, which would usually change the energies only slightly."}, "caution": "Some of these results are doubtful; see the notes after them.", "structure": {"cell": {"a": 8.011, "b": 11.038, "c": 8.175}, "sites": [["Ba", "4a", 0, 0, 0], ["Ba", "4c", 0.25, 0.25, 0.25], ["Bi", "4b", 0, 0, 0.5], ["Bi", "4d", 0.25, 0.25, 0.75], ["O", "4e", 0, 0.25, 0.8512], ["O", "8h", 0, 0.0915, 0.2851], ["O", "16j", 0.204, 0.1192, 0.5673]], "relaxed_in": "r²SCAN", "starting_structure": "a guess, made by putting other elements into another crystal's structure, and relaxing or resizing it with learned potentials"}, "values": {"host_band_gap_eV": 1.43, "stable_charges": null, "transition_levels": [{"charges": "+1/0", "above_valence_band_eV": null, "below_conduction_band_eV": null}], "formation_energy_with_fermi_level_at_valence_band_top_eV": {"+2": null, "+1": null, "0": null, "-1": null, "-2": 6.76, "-3": 8.34}, "formation_energy_with_fermi_level_in_mid_gap_eV": null, "growth_for_these_energies": {"chemical_potentials_from_elements_at_0_K_eV": {"Ba": -5.88, "Bi": -3.52}, "in_equilibrium_with": ["solid BaBiO₃ from the Materials Project", "solid Ba₄Bi₂O₉ (structure by analogy)"]}, "opposite_growth": {"chemical_potentials_from_elements_at_0_K_eV": {"Ba": -6.44, "Bi": -2.95}, "in_equilibrium_with": ["solid BaBiO₃ from the Materials Project", "solid Bi₄O₇ from the Materials Project"], "adds_to_formation_energy_eV": 1.13}, "unpaired_electrons": {"+1": 2, "0": null}}, "ground_state": {"method": "r²SCAN", "program": "our DFT code", "energy_above_hull_meV_per_atom": 0, "magnetic_order": "none"}, "notes_on_the_results": {"notes": ["Charges from +3 to −3 were calculated, in a supercell of 88 atoms whose images lie 11.4 Å apart. There, at one mean-value k-point, away from Γ, VASP relaxed 27 defect structures with PBEsol, and then, with r²SCAN, the best at each charge that the defect held. A relaxation stops, often at its first step in the second functional, once it is predicted to gain under 4 meV more in the first or 8 meV in the second, and that gain is counted. One that runs out of steps may have up to 50 meV left. The size correction (after Kumagai and Oba) uses a static permittivity of 16.5 to 19.4 by axis. Of two sites it is on the one that is lowest at a charge of −3, by 0.41 eV in PBEsol. Its other charges were started only there, and on another site its levels may differ.", "Aligned by the mean electrostatic potential, HSE06's valence-band top lies 0.79 eV below r²SCAN's, and its conduction-band bottom 0.14 eV above r²SCAN's, whose gap is 0.50 eV with the supercell's settings. These values leave out spin–orbit coupling, which widens the ground state's gap by 0.03 eV. Unless it is said below, a deep level stays put while those edges move, so its depth changes by that edge's shift.", "The formation energies and levels are from single points in our DFT code with r²SCAN, at the same k-point, on the structures that VASP relaxed: the perfect cell's and the defect's at charges of +3, +2, +1, 0, −1, −2 and −3. The elements' energies are our DFT code's too, as the chemical potentials are. The structures, the spins, the orbitals that decide which states count and the relaxation that follows a capture are VASP's. So are r²SCAN's own gap and band edges above.", "It isn't known whether the defect can turn negative.", "At a charge of 0, with one unpaired electron and 89% of the atoms' spin on two O, it has 6 O at 2.42 to 2.65 Å, where Bi had 6 O at 2.11 to 2.17 Å, and lies 0.6 Å off the site, and one O atom has moved 1.9 Å off its site, and two O have formed a bond of 1.36 Å. At a charge of +1, with two unpaired electrons and 84% of the atoms' spin on four O, it has 6 O at 2.41 to 2.65 Å, where Bi had 6 O at 2.11 to 2.17 Å, and lies 0.5 Å off the site, and one O atom has moved 1.4 Å off its site, and two O have formed a bond of 1.36 Å.", "At a charge of −3 it or the atoms near it can rearrange, but the best such structure that was found misses being stable by 0.54 eV where it comes nearest: it has 6 O at 2.50 to 2.61 Å, where Bi had 6 O at 2.11 to 2.17 Å.", "By these energies the crystal can't form from O₂ at 1000 K and 1 bar (−1.10 eV for O), so the growth that needs the least of that gas is taken, whether or not it is the best.", "At a charge of +1 the search missed a lower structure, that of the next charge, so its energy and levels aren't settled. That charge may be the lowest in mid-gap, so the energy there isn't settled.", "The supercell's shape and volume were held, and the strain around this Ba reaches its images, so the formation energies may be too high or too low.", "At a charge of +2, where it isn't stable, the last carriers may be the band's own, which only so small a cell holds near the defect. Each charge's spin was chosen at a k-point that splits degenerate levels, and in PBEsol unless another came close there, so a higher one may be the true one. Only the nearest neighbours are listed, so longer bonds may be left out.", "With two or more holes, this defect may have a lower structure than the search found, since the atoms around it can then bond or move in more ways than were tried. So the values that this is likeliest to change aren't given, and the others are for the structures that were found.", "The remaining notes are on the crystal's structure and ground state.", "At its size, the gap in r²SCAN is typically 20 to 40% too narrow, by our tests, and can be under half the real one."]}, "run_times": {"this_property": ["Our DFT code, r²SCAN single point (22 atoms, 3×3×3 k-mesh): 15 s on 4 vCPUs (AMD EPYC).", "Our DFT code, HSE06 single point with band energies (22 atoms, 48 k-points, bands at 3 k-points): 19 min on 16 vCPUs (AMD EPYC).", "Our DFT code, r²SCAN single point with band energies (22 atoms, 4×4×4 k-mesh, bands at 4 k-points): 18 s on 4 vCPUs (AMD EPYC).", "Our DFT code, r²SCAN DFPT Γ-point phonons, permittivity and Born charges with their ground state (22 atoms, 4×4×4 k-mesh, further k-points of its own for the field's response): 2.5 min on 16 vCPUs (AMD EPYC).", "pydefect, finite-size charge corrections, 32 runs: 1 to 4 s each on 4 vCPUs, summing to 84 s.", "Our DFT code, r²SCAN single point, 8 runs (88 atoms, 1 k-point): from 42 s (charged cell) to 2.5 min (spin-polarised, charged cell) on 4 vCPUs (Intel Xeon), summing to 12 min.", "Its runs, timed or not, include those on the perfect crystal, and any on an element, but not those behind its hull of competing phases."]}}